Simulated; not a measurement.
{"material": "TiP on 3C-SiC(001)", "family": "contacts to silicon carbide", "design": {"semiconductor": "3C-SiC", "face": "(001)", "contact": "TiP"}, "name": "TiP on 3C-SiC(001)", "semiconductor": "3C-SiC", "semiconductor_face": "(001)", "contact": "TiP", "contact_structure": "relaxed from COD 9008969", "contact_space_group": "P6_3/mmc", "spin": "none, so any magnetic order is left out", "terminating_element": null, "segregated_element": null, "method": "Periodic cells of alternating semiconductor and contact, each with two interfaces and its own orientation of the contact, which takes the strain. The learned potential PET-MAD chose each cell's endings and arrangement. Our DFT code then relaxed all but the semiconductor's middle in r²SCAN (PAW, 480 eV). A barrier joins r²SCAN's Fermi level to the bulk's HSE06 band edges through the electrostatic potential in that middle, with spin–orbit coupling in the valence edge. It and the interface energy are means of the cell's two interfaces. The interface energy is against the bulk semiconductor and the strained contact, whose strain energy is the learned potential's, at the chemical potentials given, which are in the middle of any range that is left free, and against the pure element for any added atoms. That with no reservoir has each cell at the potentials that favour it least, of those that the two crystals allow. A relaxation has settled once its forces are under 0.12 eV/Å and the next step promises under 0.03 eV, or once they are under 0.35 eV/Å and two steps have gained under 0.03 eV.", "check_against_measurements": {"summary": "This method failed its comparison with measurements on such contacts. Against 8 published barriers of cleanly laid or reacted contacts on bare 6H-SiC, it was 0.39 eV off (root mean square), and 0.18 eV too high on average. Seven more, on oxygen-covered 3C-SiC, were 0.71 eV too low. Over all 15, the difference between two contacts was 0.51 eV off, which is worse than the 0.41 eV of predicting none, and had the right sign in only 12 of 23 pairs that differ by 0.2 eV or more. Most compounds, and interface energies, are unchecked. The calculated gaps are 0.11 to 0.14 eV under the measured ones in Hara's thesis (Kyoto University). So these values are this method's, and aren't known to be a real contact's.", "properties": {}}, "notes": ["every interface is clean and at 0 K; the search lets the outer 3 to 4 Å of each crystal mix, which for a reactive metal can take up most or all of the contact, as that may be only 11 Å thick", "the search is short and can miss the lowest arrangement, and the barriers have no image lowering or band bending", "the k-mesh is shifted to leave out the zone's centre, so states at a band's very edge aren't sampled; a negative barrier means that the Fermi level lies in the band, and its size is rough", "VASP supplied the band edges' small steps from the k-mesh to the true extrema, and the spin–orbit shift"], "caution": "Some of these results are doubtful; see the notes after them.", "electron_barrier_eV": 0.32, "hole_barrier_eV": 1.9, "hse06_band_gap_eV": 2.22, "interface_energy_J_per_m2": 2.34, "interface_energy_with_no_reservoir_J_per_m2": 2.64, "values_are": "means over the cells", "cells_without_a_result": 0, "barrier_standard_error_eV": 0.23, "barrier_standard_error_is": "from the difference between a cell's two interfaces", "chemical_potentials_against_the_elements_eV": {"Si": -0.36, "C": -0.36, "Ti": -1.32, "P": -1.32}, "cells": [{"contact_face": "(0001)", "contact_strains_percent": [1.6, 0.6], "area_angstrom2": 75.8, "formula": "C72P56Si80Ti56", "electron_barrier_eV": 0.29, "hole_barrier_eV": 1.94, "interface_energy_J_per_m2": 2.39, "rough_electron_barriers_at_the_semiconductors_upper_and_lower_faces_from_the_field_in_its_middle_eV": [-0.18, 0.75], "k_mesh": [4, 2, 1], "largest_force_eV_per_angstrom": 0.092, "relaxation_settled": true, "thickest_mixed_layer_angstrom": 0.0, "contact_atoms": 112, "contact_atoms_over_3.6_angstrom_from_the_semiconductors": 89, "structure_from_the_learned_potential": {"lattice_angstrom": [[-6.157, 0.0, 0.0], [-3.079, -12.314, 0.0], [4.356, 5.919, 45.064]], "species": ["Ti", "Ti", "Ti", "Ti", "Ti", "Ti", "Ti", "P", "P", "P", "P", "P", "P", "P", "Ti", "Ti", "Ti", "Ti", "Ti", "Ti", "Ti", "Si", "Si", "Si", "Si", "Si", "Si", "Si", "Si", "C", "C", "C", "C", "C", "C", "C", "C", "Si", "Si", "Si", "Si", "Si", "Si", "Si", "Si", "C", "C", "C", "C", "C", "C", "C", "C", "Si", "Si", "Si", "Si", "Si", "Si", "Si", "Si", "C", "C", "C", "C", "C", "C", "C", "C", "Si", "Si", "Si", "Si", "Si", "Si", "Si", "Si", "C", "C", "C", "C", "C", "C", "C", "C", "Si", "Si", "Si", "Si", "Si", "Si", "Si", "Si", "C", "C", "C", "C", "C", "C", "C", "C", "Si", "Si", "Si", "Si", "Si", "Si", "Si", "Si", "C", "C", "C", "C", "C", "C", "C", "C", "Si", "Si", "Si", "Si", "Si", "Si", "Si", "Si", "C", "C", "C", "C", "C", "C", "C", "C", "Si", "Si", "Si", "Si", "Si", "Si", "Si", "Si", "C", "C", "C", "C", "C", "C", "C", "C", "Si", "Si", "Si", "Si", "Si", "Si", "Si", "Si", "C", "C", "C", "C", "C", "C", "C", "C", "Si", "Si", "Si", "Si", "Si", "Si", "Si", "Si", "P", "P", "P", "P", "P", "P", "P", "Ti", "Ti", "Ti", "Ti", "Ti", "Ti", "Ti", "P", "P", "P", "P", "P", "P", "P", "Ti", "Ti", "Ti", "Ti", "Ti", "Ti", "Ti", "P", "P", "P", "P", "P", "P", "P", "Ti", "Ti", "Ti", "Ti", "Ti", "Ti", "Ti", "P", "P", "P", "P", "P", "P", "P", "Ti", "Ti", "Ti", "Ti", "Ti", "Ti", "Ti", "P", "P", "P", "P", "P", "P", "P", "Ti", "Ti", "Ti", "Ti", "Ti", "Ti", "Ti", "P", "P", "P", "P", "P", "P", "P", "Ti", "Ti", "Ti", "Ti", "Ti", "Ti", "Ti", "P", "P", "P", "P", "P", "P", "P"], "cartesian_positions_angstrom": [[-7.275, -10.978, -15.141], [-7.275, -7.466, -15.14], [-4.216, -9.222, -15.125], [-4.226, -2.188, -15.107], [-1.147, -3.943, -15.106], [-1.144, -0.425, -15.108], [-4.224, -5.705, -15.108], [-8.258, -9.222, -13.782], [-5.207, -0.391, -13.753], [-5.272, -10.973, -13.752], [-5.272, -7.472, -13.751], [-2.13, -5.738, -13.753], [-5.276, -3.945, -13.72], [-2.199, -2.183, -13.722], [-3.189, -10.925, -12.563], [-3.189, -7.52, -12.562], [-6.273, -2.087, -12.493], [-3.194, -4.039, -12.49], [-6.254, -5.712, -12.356], [-3.174, -0.414, -12.352], [-6.244, -9.221, -12.333], [-7.861, -10.799, -10.412], [-7.862, -7.662, -10.412], [-4.741, -1.593, -10.38], [-1.669, -4.554, -10.378], [-4.445, -7.695, -10.349], [-4.446, -10.769, -10.348], [-4.504, -4.63, -10.344], [-1.433, -1.517, -10.343], [-7.688, -9.23, -9.313], [-1.545, -6.131, -9.285], [-4.623, -0.016, -9.285], [-4.608, -9.231, -9.258], [-4.611, -12.299, -9.242], [-4.611, -6.162, -9.244], [-1.553, -3.055, -9.226], [-4.632, -3.092, -9.227], [-6.16, -9.231, -8.2], [-6.165, -12.311, -8.188], [-6.164, -6.152, -8.19], [-3.061, -9.231, -8.173], [-3.071, -6.146, -8.161], [-6.148, -0.003, -8.16], [-3.089, -3.064, -8.153], [-6.167, -3.085, -8.153], [-6.162, -10.768, -7.101], [-6.162, -7.695, -7.102], [-3.069, -10.769, -7.084], [-3.068, -7.695, -7.084], [-3.085, -1.524, -7.078], [-6.164, -4.626, -7.078], [-3.079, -4.612, -7.072], [-6.158, -1.537, -7.072], [-4.62, -10.77, -5.999], [-4.619, -7.696, -6.0], [-7.69, -7.697, -5.991], [-1.543, -1.533, -5.988], [-7.69, -10.771, -5.991], [-4.621, -4.62, -5.988], [-1.54, -4.618, -5.984], [-4.619, -1.535, -5.984], [-7.695, -9.234, -4.9], [-1.539, -6.159, -4.898], [-1.54, -3.075, -4.899], [-4.619, -9.233, -4.906], [-4.619, -6.16, -4.902], [-4.619, -3.078, -4.899], [-4.618, 0.005, -4.898], [-1.54, 0.007, -4.902], [-6.157, -12.314, -3.81], [-6.157, -9.236, -3.81], [-6.157, -6.157, -3.81], [-3.079, -12.314, -3.81], [-3.079, -9.236, -3.81], [-3.079, -6.157, -3.81], [-3.079, -3.079, -3.81], [-6.157, -3.079, -3.81], [-6.157, -10.775, -2.721], [-6.157, -7.696, -2.721], [-6.157, -4.618, -2.721], [-3.079, -10.775, -2.721], [-3.079, -7.696, -2.721], [-3.079, -4.618, -2.721], [-3.079, -1.539, -2.721], [-6.157, -1.539, -2.721], [-1.539, -1.539, -1.633], [-4.618, -10.775, -1.633], [-4.618, -7.696, -1.633], [-4.618, -1.539, -1.633], [-7.696, -10.775, -1.633], [-7.696, -7.696, -1.633], [-1.539, -4.618, -1.633], [-4.618, -4.618, -1.633], [-1.539, 0.0, -0.544], [-4.618, -9.236, -0.544], [-4.618, -6.157, -0.544], [-4.618, 0.0, -0.544], [-7.696, -9.236, -0.544], [-1.539, -6.157, -0.544], [-1.539, -3.079, -0.544], [-4.618, -3.079, -0.544], [-6.157, -3.079, 0.544], [-3.079, -12.314, 0.544], [-3.079, -9.236, 0.544], [-3.079, -3.079, 0.544], [-6.157, -12.314, 0.544], [-6.157, -9.236, 0.544], [-6.157, -6.157, 0.544], [-3.079, -6.157, 0.544], [-6.157, -1.539, 1.633], [-3.079, -10.775, 1.633], [-3.079, -7.696, 1.633], [-3.079, -1.539, 1.633], [-6.157, -10.775, 1.633], [-6.157, -7.696, 1.633], [-6.157, -4.618, 1.633], [-3.079, -4.618, 1.633], [-4.618, -4.618, 2.721], [-4.618, -1.539, 2.721], [-7.696, -10.775, 2.721], [-1.539, -4.618, 2.721], [-1.539, -1.539, 2.721], [-4.618, -10.775, 2.721], [-4.618, -7.696, 2.721], [-7.696, -7.696, 2.721], [-4.618, -3.079, 3.81], [-7.696, -12.314, 3.81], [-7.696, -9.236, 3.81], [-1.539, -3.079, 3.81], [-4.618, -12.314, 3.81], [-4.618, -9.236, 3.81], [-4.618, -6.157, 3.81], [-1.539, -6.157, 3.81], [-3.077, -6.165, 4.875], [-3.078, -3.07, 4.891], [-6.156, -12.328, 4.891], [-6.157, -6.152, 4.889], [-6.158, -3.077, 4.911], [-3.08, -12.322, 4.911], [-3.078, -9.244, 4.889], [-6.156, -9.232, 4.875], [-3.076, -4.62, 5.954], [-6.154, -10.778, 5.954], [-3.076, -7.705, 5.966], [-6.155, -7.692, 5.966], [-3.078, -1.542, 6.023], [-3.08, -10.776, 6.018], [-6.159, -4.623, 6.019], [-6.161, -1.542, 6.043], [-7.693, -7.703, 7.036], [-4.614, -7.7, 7.036], [-7.648, -10.77, 7.056], [-4.57, -4.632, 7.056], [-4.664, -10.766, 7.065], [-1.586, -4.634, 7.066], [-4.612, -1.544, 7.128], [-1.549, -1.544, 7.135], [-4.568, -6.188, 8.134], [-7.646, -9.215, 8.134], [-1.581, -6.199, 8.147], [-4.659, -9.203, 8.148], [-4.586, -3.108, 8.202], [-7.664, -12.294, 8.201], [-4.655, -12.294, 8.216], [-1.576, -3.107, 8.218], [-6.146, -5.85, 9.087], [-3.067, -9.553, 9.086], [-6.155, -3.521, 9.146], [-3.077, -11.883, 9.146], [-3.081, -6.383, 9.296], [-6.16, -9.019, 9.297], [-6.164, -12.254, 9.352], [-3.085, -3.148, 9.353], [-6.21, -7.178, 10.826], [-3.129, -8.229, 10.829], [-6.2, -10.568, 10.865], [-3.119, -4.836, 10.868], [-3.117, -1.544, 10.924], [-6.073, -3.177, 11.268], [-9.153, -12.225, 11.269], [-1.878, -6.866, 12.542], [-4.954, -8.534, 12.545], [-8.082, -10.413, 12.588], [-5.0, -4.984, 12.592], [-1.899, -3.279, 12.643], [-4.978, -12.119, 12.643], [-4.994, -1.542, 12.69], [-7.035, -8.594, 13.866], [-3.956, -6.805, 13.866], [-7.053, -5.082, 13.903], [-3.975, -10.318, 13.904], [-7.048, -12.074, 13.971], [-3.968, -3.324, 13.973], [-0.908, -1.542, 14.008], [-9.106, -12.075, 15.301], [-6.006, -10.306, 15.269], [-2.927, -8.567, 15.24], [-6.028, -3.325, 15.301], [-2.964, -1.542, 15.299], [-6.005, -6.833, 15.24], [-2.926, -5.094, 15.269], [-4.995, -12.085, 16.837], [-8.064, -10.321, 16.824], [-4.975, -8.569, 16.816], [-1.917, -3.315, 16.837], [-4.999, -1.543, 16.84], [-1.897, -6.832, 16.816], [-4.986, -5.081, 16.824], [-9.098, -12.089, 18.386], [-6.017, -10.327, 18.384], [-2.935, -8.575, 18.384], [-6.02, -3.312, 18.386], [-2.943, -1.543, 18.386], [-6.014, -6.826, 18.384], [-2.938, -5.074, 18.384], [-0.892, -1.543, 19.719], [-7.049, -12.093, 19.72], [-3.971, -10.334, 19.723], [-7.049, -5.068, 19.724], [-3.97, -3.308, 19.72], [-7.05, -8.578, 19.726], [-3.971, -6.824, 19.726], [-5.002, -12.097, 21.056], [-8.082, -10.338, 21.059], [-5.004, -8.58, 21.062], [-1.923, -3.303, 21.056], [-5.001, -1.543, 21.055], [-1.924, -6.821, 21.061], [-5.002, -5.063, 21.059], [-9.111, -12.101, 22.614], [-6.034, -10.342, 22.616], [-2.955, -8.582, 22.617], [-6.03, -3.304, 22.613], [-2.952, -1.545, 22.613], [-6.033, -6.823, 22.617], [-2.953, -5.064, 22.615], [-5.002, -12.098, 24.168], [-8.083, -10.339, 24.17], [-5.005, -8.58, 24.17], [-1.92, -3.302, 24.166], [-4.999, -1.543, 24.167], [-1.924, -6.821, 24.169], [-4.999, -5.061, 24.168], [-0.888, -1.542, 25.505], [-7.048, -12.097, 25.508], [-3.974, -10.34, 25.509], [-7.046, -5.064, 25.506], [-3.964, -3.303, 25.506], [-7.053, -8.582, 25.509], [-3.971, -6.824, 25.508], [-9.094, -12.097, 26.842], [-6.02, -10.338, 26.846], [-2.941, -8.584, 26.846], [-6.009, -3.304, 26.835], [-2.933, -1.54, 26.839], [-6.016, -6.825, 26.842], [-2.933, -5.067, 26.839], [-4.982, -12.089, 28.408], [-8.073, -10.345, 28.414], [-4.994, -8.579, 28.414], [-1.893, -3.304, 28.392], [-4.989, -1.543, 28.4], [-1.903, -6.834, 28.407], [-4.989, -5.065, 28.4]]}, "structure_relaxed_in_r2scan": {"lattice_angstrom": [[-6.157, 0.0, 0.0], [-3.079, -12.314, 0.0], [4.332, 5.918, 45.091]], "species": ["Ti", "Ti", "Ti", "Ti", "Ti", "Ti", "Ti", "P", "P", "P", "P", "P", "P", "P", "Ti", "Ti", "Ti", "Ti", "Ti", "Ti", "Ti", "Si", "Si", "Si", "Si", "Si", "Si", "Si", "Si", "C", "C", "C", "C", "C", "C", "C", "C", "Si", "Si", "Si", "Si", "Si", "Si", "Si", "Si", "C", "C", "C", "C", "C", "C", "C", "C", "Si", "Si", "Si", "Si", "Si", "Si", "Si", "Si", "C", "C", "C", "C", "C", "C", "C", "C", "Si", "Si", "Si", "Si", "Si", "Si", "Si", "Si", "C", "C", "C", "C", "C", "C", "C", "C", "Si", "Si", "Si", "Si", "Si", "Si", "Si", "Si", "C", "C", "C", "C", "C", "C", "C", "C", "Si", "Si", "Si", "Si", "Si", "Si", "Si", "Si", "C", "C", "C", "C", "C", "C", "C", "C", "Si", "Si", "Si", "Si", "Si", "Si", "Si", "Si", "C", "C", "C", "C", "C", "C", "C", "C", "Si", "Si", "Si", "Si", "Si", "Si", "Si", "Si", "C", "C", "C", "C", "C", "C", "C", "C", "Si", "Si", "Si", "Si", "Si", "Si", "Si", "Si", "C", "C", "C", "C", "C", "C", "C", "C", "Si", "Si", "Si", "Si", "Si", "Si", "Si", "Si", "P", "P", "P", "P", "P", "P", "P", "Ti", "Ti", "Ti", "Ti", "Ti", "Ti", "Ti", "P", "P", "P", "P", "P", "P", "P", "Ti", "Ti", "Ti", "Ti", "Ti", "Ti", "Ti", "P", "P", "P", "P", "P", "P", "P", "Ti", "Ti", "Ti", "Ti", "Ti", "Ti", "Ti", "P", "P", "P", "P", "P", "P", "P", "Ti", "Ti", "Ti", "Ti", "Ti", "Ti", "Ti", "P", "P", "P", "P", "P", "P", "P", "Ti", "Ti", "Ti", "Ti", "Ti", "Ti", "Ti", "P", "P", "P", "P", "P", "P", "P", "Ti", "Ti", "Ti", "Ti", "Ti", "Ti", "Ti", "P", "P", "P", "P", "P", "P", "P"], "cartesian_positions_angstrom": [[-7.271, -10.983, -15.16], [-7.269, -7.458, -15.161], [-4.184, -9.221, -15.139], [-4.201, -2.18, -15.13], [-1.121, -3.948, -15.128], [-1.118, -0.421, -15.126], [-4.199, -5.706, -15.124], [-8.252, -9.221, -13.769], [-5.195, -0.398, -13.748], [-5.252, -10.972, -13.79], [-5.25, -7.47, -13.787], [-2.118, -5.728, -13.748], [-5.246, -3.939, -13.745], [-2.167, -2.186, -13.746], [-3.185, -10.932, -12.561], [-3.184, -7.515, -12.56], [-6.254, -2.106, -12.496], [-3.176, -4.023, -12.492], [-6.224, -5.706, -12.395], [-3.146, -0.421, -12.391], [-6.198, -9.22, -12.366], [-7.83, -10.783, -10.4], [-7.829, -7.683, -10.399], [-4.707, -1.567, -10.378], [-1.629, -4.585, -10.377], [-4.491, -7.714, -10.363], [-4.491, -10.758, -10.363], [-4.541, -4.649, -10.361], [-1.46, -1.507, -10.36], [-7.704, -9.234, -9.281], [-1.552, -6.149, -9.272], [-4.63, -0.003, -9.272], [-4.61, -9.235, -9.238], [-4.615, -12.294, -9.243], [-4.614, -6.176, -9.243], [-1.552, -3.059, -9.251], [-4.63, -3.095, -9.252], [-6.162, -9.234, -8.186], [-6.165, -12.31, -8.185], [-6.164, -6.158, -8.185], [-3.073, -9.235, -8.153], [-3.079, -6.157, -8.156], [-6.157, 0.002, -8.157], [-3.089, -3.071, -8.172], [-6.167, -3.083, -8.173], [-6.164, -10.772, -7.084], [-6.164, -7.696, -7.085], [-3.073, -10.773, -7.064], [-3.073, -7.696, -7.064], [-3.086, -1.532, -7.079], [-6.164, -4.622, -7.079], [-3.082, -4.614, -7.073], [-6.16, -1.541, -7.073], [-4.623, -10.774, -5.992], [-4.623, -7.696, -5.992], [-7.692, -7.696, -5.985], [-1.545, -1.538, -5.993], [-7.692, -10.774, -5.985], [-4.623, -4.618, -5.992], [-1.542, -4.618, -5.99], [-4.62, -1.538, -5.989], [-7.694, -9.235, -4.891], [-1.539, -6.156, -4.892], [-1.54, -3.077, -4.896], [-4.62, -9.236, -4.896], [-4.62, -6.157, -4.896], [-4.619, -3.079, -4.895], [-4.617, -0.0, -4.892], [-1.541, 0.001, -4.896], [-6.157, -12.314, -3.81], [-6.157, -9.236, -3.81], [-6.157, -6.157, -3.81], [-3.079, -12.314, -3.81], [-3.079, -9.236, -3.81], [-3.079, -6.157, -3.81], [-3.079, -3.079, -3.81], [-6.157, -3.079, -3.81], [-6.157, -10.775, -2.721], [-6.157, -7.696, -2.721], [-6.157, -4.618, -2.721], [-3.079, -10.775, -2.721], [-3.079, -7.696, -2.721], [-3.079, -4.618, -2.721], [-3.079, -1.539, -2.721], [-6.157, -1.539, -2.721], [-1.539, -1.539, -1.633], [-4.618, -10.775, -1.633], [-4.618, -7.696, -1.633], [-4.618, -1.539, -1.633], [-7.696, -10.775, -1.633], [-7.696, -7.696, -1.633], [-1.539, -4.618, -1.633], [-4.618, -4.618, -1.633], [-1.539, 0.0, -0.544], [-4.618, -9.236, -0.544], [-4.618, -6.157, -0.544], [-4.618, 0.0, -0.544], [-7.696, -9.236, -0.544], [-1.539, -6.157, -0.544], [-1.539, -3.079, -0.544], [-4.618, -3.079, -0.544], [-6.157, -3.079, 0.544], [-3.079, -12.314, 0.544], [-3.079, -9.236, 0.544], [-3.079, -3.079, 0.544], [-6.157, -12.314, 0.544], [-6.157, -9.236, 0.544], [-6.157, -6.157, 0.544], [-3.079, -6.157, 0.544], [-6.157, -1.539, 1.633], [-3.079, -10.775, 1.633], [-3.079, -7.696, 1.633], [-3.079, -1.539, 1.633], [-6.157, -10.775, 1.633], [-6.157, -7.696, 1.633], [-6.157, -4.618, 1.633], [-3.079, -4.618, 1.633], [-4.618, -4.618, 2.721], [-4.618, -1.539, 2.721], [-7.696, -10.775, 2.721], [-1.539, -4.618, 2.721], [-1.539, -1.539, 2.721], [-4.618, -10.775, 2.721], [-4.618, -7.696, 2.721], [-7.696, -7.696, 2.721], [-4.618, -3.079, 3.81], [-7.696, -12.314, 3.81], [-7.696, -9.236, 3.81], [-1.539, -3.079, 3.81], [-4.618, -12.314, 3.81], [-4.618, -9.236, 3.81], [-4.618, -6.157, 3.81], [-1.539, -6.157, 3.81], [-3.078, -6.164, 4.883], [-3.077, -3.067, 4.896], [-6.155, -12.326, 4.896], [-6.158, -6.151, 4.896], [-6.16, -3.076, 4.918], [-3.081, -12.318, 4.918], [-3.08, -9.243, 4.896], [-6.156, -9.23, 4.883], [-3.075, -4.618, 5.953], [-6.153, -10.777, 5.953], [-3.079, -7.705, 5.966], [-6.158, -7.689, 5.965], [-3.077, -1.54, 6.016], [-3.083, -10.772, 6.02], [-6.162, -4.622, 6.021], [-6.162, -1.541, 6.038], [-7.697, -7.702, 7.045], [-4.618, -7.694, 7.044], [-7.649, -10.769, 7.062], [-4.57, -4.626, 7.062], [-4.667, -10.762, 7.08], [-1.588, -4.633, 7.08], [-4.611, -1.541, 7.128], [-1.552, -1.541, 7.141], [-4.571, -6.181, 8.131], [-7.649, -9.215, 8.132], [-1.584, -6.202, 8.153], [-4.662, -9.194, 8.153], [-4.582, -3.099, 8.194], [-7.662, -12.297, 8.192], [-4.659, -12.297, 8.217], [-1.58, -3.099, 8.218], [-6.147, -5.853, 9.097], [-3.068, -9.545, 9.096], [-6.152, -3.507, 9.144], [-3.074, -11.89, 9.143], [-3.087, -6.375, 9.293], [-6.164, -9.023, 9.294], [-6.168, -12.249, 9.357], [-3.088, -3.148, 9.359], [-6.217, -7.199, 10.822], [-3.141, -8.2, 10.823], [-6.198, -10.56, 10.868], [-3.121, -4.84, 10.869], [-3.101, -1.541, 10.921], [-6.064, -3.187, 11.277], [-9.142, -12.209, 11.276], [-1.848, -6.879, 12.55], [-4.926, -8.521, 12.551], [-8.069, -10.414, 12.595], [-4.99, -4.98, 12.597], [-1.895, -3.277, 12.644], [-4.972, -12.12, 12.643], [-4.982, -1.54, 12.658], [-7.026, -8.591, 13.883], [-3.946, -6.807, 13.882], [-7.054, -5.077, 13.907], [-3.975, -10.32, 13.907], [-7.046, -12.077, 13.976], [-3.967, -3.319, 13.975], [-0.909, -1.543, 14.0], [-9.115, -12.082, 15.286], [-6.01, -10.31, 15.257], [-2.931, -8.58, 15.238], [-6.034, -3.32, 15.287], [-2.964, -1.544, 15.292], [-6.008, -6.824, 15.236], [-2.931, -5.092, 15.257], [-4.995, -12.087, 16.832], [-8.063, -10.322, 16.813], [-4.976, -8.569, 16.809], [-1.916, -3.312, 16.832], [-5.001, -1.542, 16.828], [-1.898, -6.83, 16.81], [-4.986, -5.077, 16.813], [-9.101, -12.091, 18.374], [-6.02, -10.332, 18.373], [-2.937, -8.574, 18.367], [-6.022, -3.31, 18.376], [-2.943, -1.545, 18.382], [-6.015, -6.829, 18.367], [-2.94, -5.073, 18.372], [-0.89, -1.542, 19.717], [-7.048, -12.094, 19.717], [-3.97, -10.332, 19.717], [-7.047, -5.068, 19.717], [-3.969, -3.306, 19.718], [-7.048, -8.578, 19.719], [-3.97, -6.822, 19.72], [-4.996, -12.095, 21.062], [-8.079, -10.335, 21.062], [-4.998, -8.578, 21.062], [-1.918, -3.303, 21.062], [-4.999, -1.541, 21.061], [-1.92, -6.821, 21.063], [-4.998, -5.064, 21.061], [-9.109, -12.097, 22.614], [-6.031, -10.338, 22.615], [-2.954, -8.579, 22.616], [-6.028, -3.302, 22.613], [-2.951, -1.542, 22.614], [-6.031, -6.821, 22.615], [-2.951, -5.061, 22.615], [-4.997, -12.094, 24.166], [-8.078, -10.337, 24.167], [-5.0, -8.578, 24.168], [-1.917, -3.301, 24.164], [-4.997, -1.54, 24.165], [-1.919, -6.82, 24.167], [-4.997, -5.061, 24.166], [-0.889, -1.542, 25.508], [-7.047, -12.096, 25.512], [-3.971, -10.339, 25.513], [-7.046, -5.063, 25.508], [-3.964, -3.302, 25.511], [-7.05, -8.582, 25.513], [-3.969, -6.824, 25.513], [-9.096, -12.099, 26.855], [-6.018, -10.339, 26.863], [-2.94, -8.585, 26.864], [-6.014, -3.304, 26.846], [-2.937, -1.541, 26.86], [-6.019, -6.824, 26.855], [-2.936, -5.068, 26.86], [-4.982, -12.091, 28.421], [-8.072, -10.338, 28.426], [-4.993, -8.582, 28.426], [-1.899, -3.302, 28.411], [-4.992, -1.54, 28.408], [-1.903, -6.829, 28.421], [-4.992, -5.067, 28.406]]}}, {"contact_face": "(0001)", "contact_strains_percent": [5.6, 1.6], "area_angstrom2": 56.9, "formula": "C54P30Si60Ti30", "electron_barrier_eV": 0.33, "hole_barrier_eV": 1.89, "interface_energy_J_per_m2": 2.3, "rough_electron_barriers_at_the_semiconductors_upper_and_lower_faces_from_the_field_in_its_middle_eV": [0.0, 0.67], "k_mesh": [6, 4, 1], "largest_force_eV_per_angstrom": 0.081, "relaxation_settled": true, "thickest_mixed_layer_angstrom": 0.0, "contact_atoms": 60, "contact_atoms_over_3.6_angstrom_from_the_semiconductors": 44, "structure_from_the_learned_potential": {"lattice_angstrom": [[-6.157, 0.0, 0.0], [-3.079, -9.236, 0.0], [0.036, 1.823, 39.043]], "species": ["Ti", "Ti", "Ti", "Ti", "Ti", "P", "P", "P", "P", "P", "Ti", "Ti", "Ti", "Ti", "Ti", "Si", "Si", "Si", "Si", "Si", "Si", "C", "C", "C", "C", "C", "C", "Si", "Si", "Si", "Si", "Si", "Si", "C", "C", "C", "C", "C", "C", "Si", "Si", "Si", "Si", "Si", "Si", "C", "C", "C", "C", "C", "C", "Si", "Si", "Si", "Si", "Si", "Si", "C", "C", "C", "C", "C", "C", "Si", "Si", "Si", "Si", "Si", "Si", "C", "C", "C", "C", "C", "C", "Si", "Si", "Si", "Si", "Si", "Si", "C", "C", "C", "C", "C", "C", "Si", "Si", "Si", "Si", "Si", "Si", "C", "C", "C", "C", "C", "C", "Si", "Si", "Si", "Si", "Si", "Si", "C", "C", "C", "C", "C", "C", "Si", "Si", "Si", "Si", "Si", "Si", "C", "C", "C", "C", "C", "C", "Si", "Si", "Si", "Si", "Si", "Si", "P", "P", "P", "P", "P", "Ti", "Ti", "Ti", "Ti", "Ti", "P", "P", "P", "P", "P", "Ti", "Ti", "Ti", "Ti", "Ti", "P", "P", "P", "P", "P", "Ti", "Ti", "Ti", "Ti", "Ti", "P", "P", "P", "P", "P", "Ti", "Ti", "Ti", "Ti", "Ti", "P", "P", "P", "P", "P"], "cartesian_positions_angstrom": [[-4.246, -4.602, -15.068], [-4.267, -8.301, -15.051], [-4.267, -0.906, -15.05], [-7.347, -6.451, -15.046], [-1.19, -2.755, -15.045], [-5.223, -6.434, -13.724], [-5.226, -2.772, -13.722], [-2.218, -4.602, -13.711], [-8.373, -8.294, -13.7], [-2.215, -0.909, -13.697], [-6.266, -4.605, -12.559], [-6.266, -8.213, -12.508], [-6.266, -0.987, -12.505], [-3.169, -2.74, -12.345], [-3.168, -6.462, -12.339], [-4.782, -4.614, -10.408], [-4.739, -7.734, -10.392], [-4.745, -1.491, -10.39], [-1.423, -1.554, -10.354], [-7.585, -7.672, -10.352], [-7.516, -4.616, -10.339], [-4.622, -3.065, -9.294], [-4.622, -6.16, -9.292], [-1.529, -3.082, -9.246], [-1.55, -0.008, -9.243], [-7.707, -9.217, -9.242], [-7.686, -6.145, -9.244], [-3.085, -3.076, -8.192], [-3.085, -6.152, -8.191], [-3.087, -9.222, -8.165], [-3.086, -0.005, -8.165], [-6.145, -3.071, -8.163], [-6.145, -6.157, -8.161], [-3.084, -4.614, -7.098], [-3.084, -7.683, -7.084], [-3.084, -1.545, -7.086], [-6.156, -7.696, -7.078], [-6.156, -1.532, -7.078], [-6.148, -4.614, -7.079], [-1.542, -4.616, -5.997], [-1.542, -1.541, -5.992], [-7.699, -7.691, -5.992], [-4.618, -7.694, -5.987], [-4.613, -4.616, -5.988], [-4.618, -1.538, -5.988], [-1.54, -3.079, -4.902], [-1.54, -0.0, -4.901], [-4.617, -3.077, -4.898], [-4.618, 0.003, -4.901], [-7.698, -6.153, -4.902], [-4.617, -6.155, -4.898], [-6.157, -6.157, -3.81], [-6.157, -3.079, -3.81], [-3.079, -6.157, -3.81], [-3.079, -3.079, -3.81], [-3.079, 0.0, -3.81], [0.0, 0.0, -3.81], [-6.157, -4.618, -2.721], [-6.157, -1.539, -2.721], [-3.079, -4.618, -2.721], [-3.079, -1.539, -2.721], [-6.157, -7.696, -2.721], [-3.079, -7.696, -2.721], [-4.618, -7.696, -1.633], [-4.618, -4.618, -1.633], [-7.696, -7.696, -1.633], [-1.539, -4.618, -1.633], [-1.539, -1.539, -1.633], [-4.618, -1.539, -1.633], [-4.618, -6.157, -0.544], [-4.618, -3.079, -0.544], [-7.696, -6.157, -0.544], [-1.539, -3.079, -0.544], [-1.539, 0.0, -0.544], [-4.618, 0.0, -0.544], [-3.079, -9.236, 0.544], [-3.079, -6.157, 0.544], [-6.157, -9.236, 0.544], [-6.157, -6.157, 0.544], [-6.157, -3.079, 0.544], [-3.079, -3.079, 0.544], [-3.079, -7.696, 1.633], [-3.079, -4.618, 1.633], [-6.157, -7.696, 1.633], [-6.157, -4.618, 1.633], [-6.157, -1.539, 1.633], [-3.079, -1.539, 1.633], [-4.618, -1.539, 2.721], [-7.696, -7.696, 2.721], [-1.539, -1.539, 2.721], [-4.618, -7.696, 2.721], [-4.618, -4.618, 2.721], [-1.539, -4.618, 2.721], [-7.696, -9.236, 3.81], [-7.696, -6.157, 3.81], [-4.618, -9.236, 3.81], [-4.618, -6.157, 3.81], [-4.618, -3.079, 3.81], [-1.539, -3.079, 3.81], [-3.079, -3.096, 4.893], [-6.157, -9.229, 4.885], [-6.156, -3.095, 4.904], [-3.079, -9.246, 4.885], [-3.079, -6.143, 4.893], [-6.156, -6.145, 4.904], [-3.081, -1.551, 5.949], [-3.081, -7.689, 5.948], [-6.158, -7.68, 5.985], [-6.157, -1.561, 5.984], [-3.077, -4.62, 6.038], [-6.151, -4.62, 6.054], [-1.568, -1.55, 7.032], [-7.726, -7.694, 7.033], [-4.591, -7.694, 7.037], [-4.592, -1.55, 7.038], [-1.54, -4.621, 7.151], [-4.607, -4.623, 7.16], [-1.549, -0.007, 8.072], [-7.706, -9.238, 8.073], [-1.565, -3.047, 8.216], [-7.721, -6.195, 8.218], [-4.582, -3.049, 8.234], [-4.582, -6.196, 8.235], [-6.166, -8.97, 9.104], [-6.167, -0.278, 9.105], [-6.155, -6.631, 9.17], [-6.156, -2.618, 9.171], [-3.064, -6.273, 9.376], [-3.066, -2.972, 9.375], [-3.029, -1.177, 10.829], [-3.032, -8.07, 10.83], [-3.036, -4.622, 10.929], [-6.256, -2.938, 11.301], [-6.257, -6.317, 11.302], [-1.149, -1.06, 12.586], [-7.307, -8.198, 12.587], [-4.25, -2.8, 12.639], [-4.25, -6.46, 12.64], [-7.303, -4.626, 12.695], [-5.226, -0.909, 13.868], [-5.226, -8.346, 13.869], [-2.166, -2.766, 13.959], [-8.323, -6.487, 13.959], [-5.218, -4.628, 13.991], [-3.177, -0.907, 15.232], [-3.176, -8.347, 15.232], [-6.234, -6.502, 15.267], [-3.147, -4.627, 15.264], [-6.234, -2.753, 15.266], [-1.102, -0.929, 16.777], [-7.259, -8.329, 16.778], [-4.172, -6.49, 16.784], [-7.246, -4.629, 16.787], [-4.172, -2.768, 16.783], [-3.164, -0.931, 18.312], [-3.165, -8.322, 18.312], [-6.24, -6.477, 18.31], [-3.158, -4.626, 18.306], [-6.239, -2.775, 18.31], [-2.154, -2.78, 19.625], [-5.233, -0.932, 19.628], [-5.234, -8.322, 19.628], [-8.313, -6.475, 19.625], [-5.232, -4.628, 19.623], [-1.145, -0.934, 20.936], [-7.305, -8.321, 20.937], [-4.226, -6.475, 20.936], [-7.301, -4.628, 20.934], [-4.224, -2.782, 20.936], [-3.208, -0.927, 22.475], [-3.218, -8.326, 22.474], [-6.296, -6.47, 22.474], [-3.207, -4.634, 22.474], [-6.295, -2.781, 22.469]]}, "structure_relaxed_in_r2scan": {"lattice_angstrom": [[-6.157, 0.0, 0.0], [-3.079, -9.236, 0.0], [0.025, 1.815, 39.045]], "species": ["Ti", "Ti", "Ti", "Ti", "Ti", "P", "P", "P", "P", "P", "Ti", "Ti", "Ti", "Ti", "Ti", "Si", "Si", "Si", "Si", "Si", "Si", "C", "C", "C", "C", "C", "C", "Si", "Si", "Si", "Si", "Si", "Si", "C", "C", "C", "C", "C", "C", "Si", "Si", "Si", "Si", "Si", "Si", "C", "C", "C", "C", "C", "C", "Si", "Si", "Si", "Si", "Si", "Si", "C", "C", "C", "C", "C", "C", "Si", "Si", "Si", "Si", "Si", "Si", "C", "C", "C", "C", "C", "C", "Si", "Si", "Si", "Si", "Si", "Si", "C", "C", "C", "C", "C", "C", "Si", "Si", "Si", "Si", "Si", "Si", "C", "C", "C", "C", "C", "C", "Si", "Si", "Si", "Si", "Si", "Si", "C", "C", "C", "C", "C", "C", "Si", "Si", "Si", "Si", "Si", "Si", "C", "C", "C", "C", "C", "C", "Si", "Si", "Si", "Si", "Si", "Si", "P", "P", "P", "P", "P", "Ti", "Ti", "Ti", "Ti", "Ti", "P", "P", "P", "P", "P", "Ti", "Ti", "Ti", "Ti", "Ti", "P", "P", "P", "P", "P", "Ti", "Ti", "Ti", "Ti", "Ti", "P", "P", "P", "P", "P", "Ti", "Ti", "Ti", "Ti", "Ti", "P", "P", "P", "P", "P"], "cartesian_positions_angstrom": [[-4.245, -4.597, -15.089], [-4.258, -8.283, -15.056], [-4.261, -0.909, -15.054], [-7.34, -6.451, -15.036], [-1.179, -2.741, -15.038], [-5.219, -6.428, -13.714], [-5.22, -2.769, -13.715], [-2.204, -4.596, -13.75], [-8.361, -8.296, -13.702], [-2.202, -0.905, -13.703], [-6.261, -4.602, -12.563], [-6.257, -8.222, -12.509], [-6.253, -0.979, -12.504], [-3.145, -2.768, -12.375], [-3.146, -6.429, -12.361], [-4.743, -4.615, -10.403], [-4.712, -7.713, -10.385], [-4.709, -1.521, -10.385], [-1.448, -1.57, -10.364], [-7.6, -7.663, -10.361], [-7.566, -4.62, -10.362], [-4.63, -3.078, -9.274], [-4.63, -6.154, -9.275], [-1.53, -3.091, -9.242], [-1.546, -0.011, -9.265], [-7.703, -9.222, -9.264], [-7.686, -6.143, -9.24], [-3.085, -3.081, -8.186], [-3.085, -6.153, -8.186], [-3.084, -9.229, -8.181], [-3.084, -0.004, -8.18], [-6.154, -3.08, -8.152], [-6.152, -6.154, -8.152], [-3.084, -4.617, -7.085], [-3.084, -7.692, -7.084], [-3.084, -1.542, -7.085], [-6.157, -7.7, -7.076], [-6.157, -1.533, -7.077], [-6.152, -4.617, -7.062], [-1.544, -4.617, -5.991], [-1.543, -1.539, -5.994], [-7.7, -7.696, -5.994], [-4.618, -7.698, -5.99], [-4.614, -4.617, -5.984], [-4.618, -1.537, -5.991], [-1.541, -3.078, -4.898], [-1.54, -0.001, -4.898], [-4.617, -3.076, -4.895], [-4.618, 0.001, -4.898], [-7.698, -6.156, -4.898], [-4.617, -6.158, -4.895], [-6.157, -6.157, -3.81], [-6.157, -3.079, -3.81], [-3.079, -6.157, -3.81], [-3.079, -3.079, -3.81], [-3.079, 0.0, -3.81], [0.0, 0.0, -3.81], [-6.157, -4.618, -2.721], [-6.157, -1.539, -2.721], [-3.079, -4.618, -2.721], [-3.079, -1.539, -2.721], [-6.157, -7.696, -2.721], [-3.079, -7.696, -2.721], [-4.618, -7.696, -1.633], [-4.618, -4.618, -1.633], [-7.696, -7.696, -1.633], [-1.539, -4.618, -1.633], [-1.539, -1.539, -1.633], [-4.618, -1.539, -1.633], [-4.618, -6.157, -0.544], [-4.618, -3.079, -0.544], [-7.696, -6.157, -0.544], [-1.539, -3.079, -0.544], [-1.539, 0.0, -0.544], [-4.618, 0.0, -0.544], [-3.079, -9.236, 0.544], [-3.079, -6.157, 0.544], [-6.157, -9.236, 0.544], [-6.157, -6.157, 0.544], [-6.157, -3.079, 0.544], [-3.079, -3.079, 0.544], [-3.079, -7.696, 1.633], [-3.079, -4.618, 1.633], [-6.157, -7.696, 1.633], [-6.157, -4.618, 1.633], [-6.157, -1.539, 1.633], [-3.079, -1.539, 1.633], [-4.618, -1.539, 2.721], [-7.696, -7.696, 2.721], [-1.539, -1.539, 2.721], [-4.618, -7.696, 2.721], [-4.618, -4.618, 2.721], [-1.539, -4.618, 2.721], [-7.696, -9.236, 3.81], [-7.696, -6.157, 3.81], [-4.618, -9.236, 3.81], [-4.618, -6.157, 3.81], [-4.618, -3.079, 3.81], [-1.539, -3.079, 3.81], [-3.08, -3.095, 4.898], [-6.157, -9.227, 4.892], [-6.155, -3.093, 4.909], [-3.079, -9.246, 4.892], [-3.08, -6.143, 4.898], [-6.155, -6.144, 4.909], [-3.08, -1.549, 5.95], [-3.08, -7.69, 5.95], [-6.155, -7.678, 5.986], [-6.156, -1.56, 5.986], [-3.079, -4.62, 6.034], [-6.151, -4.62, 6.049], [-1.568, -1.55, 7.04], [-7.724, -7.69, 7.04], [-4.59, -7.693, 7.049], [-4.59, -1.547, 7.048], [-1.542, -4.621, 7.152], [-4.608, -4.62, 7.166], [-1.543, -0.008, 8.074], [-7.7, -9.233, 8.073], [-1.566, -3.052, 8.212], [-7.724, -6.191, 8.214], [-4.584, -3.049, 8.236], [-4.584, -6.191, 8.238], [-6.164, -8.971, 9.11], [-6.163, -0.272, 9.108], [-6.162, -6.614, 9.18], [-6.162, -2.627, 9.177], [-3.067, -6.273, 9.378], [-3.066, -2.968, 9.376], [-3.035, -1.182, 10.832], [-3.033, -8.066, 10.835], [-3.049, -4.621, 10.926], [-6.26, -2.929, 11.317], [-6.26, -6.314, 11.321], [-1.159, -1.05, 12.587], [-7.322, -8.185, 12.594], [-4.257, -2.785, 12.653], [-4.251, -6.46, 12.653], [-7.323, -4.616, 12.679], [-5.233, -0.909, 13.882], [-5.232, -8.339, 13.875], [-2.168, -2.757, 13.969], [-8.326, -6.485, 13.971], [-5.215, -4.624, 13.988], [-3.179, -0.899, 15.222], [-3.181, -8.357, 15.224], [-6.224, -6.493, 15.243], [-3.141, -4.628, 15.259], [-6.226, -2.756, 15.246], [-1.101, -0.929, 16.775], [-7.259, -8.321, 16.771], [-4.173, -6.484, 16.784], [-7.238, -4.624, 16.778], [-4.173, -2.765, 16.782], [-3.164, -0.934, 18.306], [-3.162, -8.323, 18.304], [-6.241, -6.479, 18.307], [-3.158, -4.63, 18.307], [-6.241, -2.775, 18.307], [-2.154, -2.78, 19.622], [-5.231, -0.928, 19.626], [-5.233, -8.321, 19.624], [-8.312, -6.473, 19.624], [-5.231, -4.626, 19.622], [-1.146, -0.93, 20.934], [-7.3, -8.313, 20.946], [-4.227, -6.473, 20.946], [-7.301, -4.624, 20.938], [-4.222, -2.774, 20.947], [-3.207, -0.927, 22.474], [-3.221, -8.32, 22.477], [-6.299, -6.473, 22.48], [-3.207, -4.634, 22.476], [-6.297, -2.779, 22.469]]}}, {"contact_face": "(0001)", "contact_strains_percent": [6.5, -2.0], "area_angstrom2": 66.3, "formula": "C63P48Si70Ti48", "electron_barrier_eV": 0.33, "hole_barrier_eV": 1.89, "interface_energy_J_per_m2": 2.33, "rough_electron_barriers_at_the_semiconductors_upper_and_lower_faces_from_the_field_in_its_middle_eV": [0.74, -0.07], "k_mesh": [4, 4, 1], "largest_force_eV_per_angstrom": 0.086, "relaxation_settled": true, "thickest_mixed_layer_angstrom": 0.0, "contact_atoms": 96, "contact_atoms_over_3.6_angstrom_from_the_semiconductors": 77, "structure_from_the_learned_potential": {"lattice_angstrom": [[3.079, 6.157, 0.0], [-9.236, 3.079, 0.0], [0.578, 1.245, 44.952]], "species": ["P", "P", "P", "P", "P", "P", "Ti", "Ti", "Ti", "Ti", "Ti", "Ti", "P", "P", "P", "P", "P", "P", "Si", "Si", "Si", "Si", "Si", "Si", "Si", "C", "C", "C", "C", "C", "C", "C", "Si", "Si", "Si", "Si", "Si", "Si", "Si", "C", "C", "C", "C", "C", "C", "C", "Si", "Si", "Si", "Si", "Si", "Si", "Si", "C", "C", "C", "C", "C", "C", "C", "Si", "Si", "Si", "Si", "Si", "Si", "Si", "C", "C", "C", "C", "C", "C", "C", "Si", "Si", "Si", "Si", "Si", "Si", "Si", "C", "C", "C", "C", "C", "C", "C", "Si", "Si", "Si", "Si", "Si", "Si", "Si", "C", "C", "C", "C", "C", "C", "C", "Si", "Si", "Si", "Si", "Si", "Si", "Si", "C", "C", "C", "C", "C", "C", "C", "Si", "Si", "Si", "Si", "Si", "Si", "Si", "C", "C", "C", "C", "C", "C", "C", "Si", "Si", "Si", "Si", "Si", "Si", "Si", "C", "C", "C", "C", "C", "C", "C", "Si", "Si", "Si", "Si", "Si", "Si", "Si", "Ti", "Ti", "Ti", "Ti", "Ti", "Ti", "P", "P", "P", "P", "P", "P", "Ti", "Ti", "Ti", "Ti", "Ti", "Ti", "P", "P", "P", "P", "P", "P", "Ti", "Ti", "Ti", "Ti", "Ti", "Ti", "P", "P", "P", "P", "P", "P", "Ti", "Ti", "Ti", "Ti", "Ti", "Ti", "P", "P", "P", "P", "P", "P", "Ti", "Ti", "Ti", "Ti", "Ti", "Ti", "P", "P", "P", "P", "P", "P", "Ti", "Ti", "Ti", "Ti", "Ti", "Ti", "P", "P", "P", "P", "P", "P", "Ti", "Ti", "Ti", "Ti", "Ti", "Ti"], "cartesian_positions_angstrom": [[-4.678, 2.42, -15.108], [-3.123, 5.528, -15.104], [-1.061, 2.403, -15.007], [0.49, 5.515, -15.003], [-5.17, 8.608, -14.973], [-6.747, 5.525, -14.962], [-2.96, 3.456, -13.786], [-1.373, 6.512, -13.76], [-6.378, 3.433, -13.752], [-4.934, 6.501, -13.715], [-0.81, 0.332, -13.656], [0.567, 3.489, -13.642], [-1.345, 4.534, -12.382], [-4.636, 4.515, -12.371], [-3.206, 7.76, -11.997], [-2.956, 1.571, -11.994], [-6.601, 7.667, -11.944], [0.414, 1.684, -11.875], [-4.616, 1.551, -10.461], [-4.793, 7.708, -10.433], [-1.376, 1.557, -10.419], [-5.059, 4.617, -10.258], [-1.081, 4.621, -10.246], [1.257, 4.604, -10.196], [-7.393, 4.625, -10.196], [-1.528, 6.198, -9.325], [-4.664, 6.189, -9.307], [-4.638, 3.05, -9.306], [-1.504, 3.062, -9.286], [1.57, 6.211, -9.263], [-7.721, 3.033, -9.255], [-7.694, 6.154, -9.153], [-3.087, 6.161, -8.238], [-3.075, 3.086, -8.226], [0.007, 6.218, -8.173], [-6.164, 3.024, -8.162], [-9.235, 3.083, -8.148], [-6.156, 6.184, -8.117], [-0.0, 3.058, -8.116], [-3.081, 4.626, -7.14], [-0.007, 4.648, -7.097], [-6.15, 4.598, -7.092], [-3.08, 1.575, -7.092], [-3.08, 7.663, -7.09], [-6.155, 7.713, -7.053], [-0.002, 1.529, -7.05], [-1.549, 4.633, -6.005], [-4.608, 4.61, -6.002], [-1.54, 7.698, -5.992], [1.532, 4.629, -5.979], [-7.689, 4.611, -5.978], [-1.546, 1.548, -5.977], [-4.612, 7.691, -5.976], [-1.542, 3.094, -4.91], [-1.541, 6.161, -4.909], [-7.697, 6.159, -4.906], [1.533, 6.164, -4.899], [-4.617, 3.078, -4.909], [-4.616, 6.147, -4.908], [-7.691, 3.075, -4.899], [0.0, 0.0, -3.81], [0.0, 3.079, -3.81], [-6.157, 3.079, -3.81], [-6.157, 6.157, -3.81], [0.0, 6.157, -3.81], [-3.079, 3.079, -3.81], [-3.079, 6.157, -3.81], [0.0, 1.539, -2.721], [0.0, 4.618, -2.721], [-6.157, 4.618, -2.721], [-6.157, 7.696, -2.721], [-3.079, 1.539, -2.721], [-3.079, 4.618, -2.721], [-3.079, 7.696, -2.721], [-4.618, 7.696, -1.633], [-7.696, 4.618, -1.633], [-4.618, 1.539, -1.633], [-4.618, 4.618, -1.633], [1.539, 4.618, -1.633], [-1.539, 1.539, -1.633], [-1.539, 4.618, -1.633], [-7.696, 3.079, -0.544], [-7.696, 6.157, -0.544], [-4.618, 3.079, -0.544], [-4.618, 6.157, -0.544], [1.539, 6.157, -0.544], [-1.539, 3.079, -0.544], [-1.539, 6.157, -0.544], [-3.079, 6.157, 0.544], [-6.157, 3.079, 0.544], [0.0, 6.157, 0.544], [-3.079, 3.079, 0.544], [-6.157, 6.157, 0.544], [0.0, 0.0, 0.544], [0.0, 3.079, 0.544], [-3.079, 7.696, 1.633], [-6.157, 4.618, 1.633], [-3.079, 1.539, 1.633], [-3.079, 4.618, 1.633], [-6.157, 7.696, 1.633], [0.0, 1.539, 1.633], [0.0, 4.618, 1.633], [-1.539, 4.618, 2.721], [-4.618, 1.539, 2.721], [1.539, 4.618, 2.721], [-1.539, 1.539, 2.721], [-4.618, 4.618, 2.721], [-4.618, 7.696, 2.721], [-7.696, 4.618, 2.721], [-1.539, 6.157, 3.81], [-4.618, 3.079, 3.81], [1.539, 6.157, 3.81], [-1.539, 3.079, 3.81], [-4.618, 6.157, 3.81], [-7.696, 3.079, 3.81], [1.539, 3.079, 3.81], [0.002, 3.075, 4.903], [0.001, 6.154, 4.901], [-6.158, 6.159, 4.905], [0.0, -0.005, 4.901], [-3.077, 3.074, 4.896], [-3.079, 6.158, 4.901], [-6.159, 3.075, 4.897], [-3.073, 4.613, 5.98], [-6.159, 4.612, 5.985], [0.011, 4.616, 5.994], [-3.082, 1.537, 5.99], [-0.002, 1.529, 5.993], [-3.087, 7.7, 5.996], [-6.157, 7.7, 6.006], [-4.611, 4.606, 7.061], [-1.531, 4.61, 7.069], [-4.626, 1.545, 7.079], [-7.695, 4.604, 7.077], [-1.547, 1.533, 7.082], [1.542, 4.622, 7.102], [-4.619, 7.698, 7.101], [-1.555, 6.154, 8.136], [-1.521, 3.074, 8.152], [-4.615, 6.143, 8.154], [-7.679, 6.147, 8.161], [-4.612, 3.086, 8.163], [1.515, 6.157, 8.204], [-7.704, 3.073, 8.207], [-3.085, 6.019, 9.261], [-6.137, 5.968, 9.256], [0.026, 2.965, 9.26], [-3.051, 3.102, 9.272], [-0.067, 6.247, 9.302], [-6.134, 3.21, 9.3], [-0.026, 0.168, 9.319], [-4.406, 7.76, 11.235], [1.242, 4.676, 11.247], [-3.803, 1.632, 11.368], [-2.42, 4.682, 11.377], [-0.205, 1.638, 11.459], [-5.968, 4.691, 11.461], [-2.56, 6.776, 12.604], [1.069, 6.736, 12.616], [-6.157, 6.787, 12.637], [-0.51, 3.722, 12.641], [-7.678, 3.624, 12.671], [-4.118, 3.674, 12.674], [-0.709, 5.76, 13.985], [-4.304, 5.761, 13.989], [-2.241, 2.653, 13.995], [1.342, 2.668, 13.996], [2.874, 5.724, 14.007], [-5.845, 2.631, 14.011], [-6.043, 4.712, 15.534], [-4.506, 7.78, 15.54], [1.131, 4.709, 15.53], [-2.452, 4.714, 15.524], [-0.397, 1.634, 15.535], [-3.982, 1.63, 15.535], [1.348, 2.66, 17.082], [2.882, 5.737, 17.084], [-0.707, 5.738, 17.082], [-4.296, 5.736, 17.082], [-2.243, 2.662, 17.081], [-5.837, 2.658, 17.083], [-6.137, 6.759, 18.413], [-7.678, 3.681, 18.412], [1.044, 6.761, 18.412], [-2.546, 6.759, 18.413], [-0.493, 3.682, 18.412], [-4.085, 3.681, 18.412], [-5.923, 4.704, 19.74], [-4.384, 7.783, 19.741], [1.26, 4.705, 19.741], [-2.331, 4.704, 19.741], [-0.28, 1.626, 19.74], [-3.871, 1.626, 19.741], [-7.774, 5.73, 21.288], [-6.235, 8.808, 21.288], [-0.591, 5.73, 21.289], [-4.182, 5.729, 21.289], [-2.13, 2.652, 21.289], [-5.722, 2.651, 21.288], [-5.925, 4.703, 22.833], [-4.385, 7.782, 22.833], [1.257, 4.704, 22.832], [-2.334, 4.704, 22.835], [-0.282, 1.626, 22.832], [-3.874, 1.626, 22.835], [-6.14, 6.759, 24.161], [-7.68, 3.68, 24.161], [1.043, 6.758, 24.163], [-2.546, 6.757, 24.168], [-0.495, 3.679, 24.165], [-4.085, 3.678, 24.168], [1.344, 2.657, 25.49], [2.881, 5.736, 25.488], [-0.702, 5.732, 25.496], [-4.301, 5.734, 25.491], [-2.242, 2.652, 25.497], [-5.842, 2.657, 25.491], [-6.057, 4.718, 27.032], [-4.526, 7.796, 27.032], [1.154, 4.703, 27.053], [-2.445, 4.704, 27.042], [-0.385, 1.621, 27.05], [-3.984, 1.624, 27.039], [1.363, 2.65, 28.601], [2.9, 5.73, 28.619], [-0.673, 5.714, 28.577], [-4.33, 5.764, 28.559], [-2.218, 2.64, 28.585], [-5.893, 2.68, 28.565]]}, "structure_relaxed_in_r2scan": {"lattice_angstrom": [[3.079, 6.157, 0.0], [-9.236, 3.079, 0.0], [0.586, 1.246, 44.943]], "species": ["P", "P", "P", "P", "P", "P", "Ti", "Ti", "Ti", "Ti", "Ti", "Ti", "P", "P", "P", "P", "P", "P", "Si", "Si", "Si", "Si", "Si", "Si", "Si", "C", "C", "C", "C", "C", "C", "C", "Si", "Si", "Si", "Si", "Si", "Si", "Si", "C", "C", "C", "C", "C", "C", "C", "Si", "Si", "Si", "Si", "Si", "Si", "Si", "C", "C", "C", "C", "C", "C", "C", "Si", "Si", "Si", "Si", "Si", "Si", "Si", "C", "C", "C", "C", "C", "C", "C", "Si", "Si", "Si", "Si", "Si", "Si", "Si", "C", "C", "C", "C", "C", "C", "C", "Si", "Si", "Si", "Si", "Si", "Si", "Si", "C", "C", "C", "C", "C", "C", "C", "Si", "Si", "Si", "Si", "Si", "Si", "Si", "C", "C", "C", "C", "C", "C", "C", "Si", "Si", "Si", "Si", "Si", "Si", "Si", "C", "C", "C", "C", "C", "C", "C", "Si", "Si", "Si", "Si", "Si", "Si", "Si", "C", "C", "C", "C", "C", "C", "C", "Si", "Si", "Si", "Si", "Si", "Si", "Si", "Ti", "Ti", "Ti", "Ti", "Ti", "Ti", "P", "P", "P", "P", "P", "P", "Ti", "Ti", "Ti", "Ti", "Ti", "Ti", "P", "P", "P", "P", "P", "P", "Ti", "Ti", "Ti", "Ti", "Ti", "Ti", "P", "P", "P", "P", "P", "P", "Ti", "Ti", "Ti", "Ti", "Ti", "Ti", "P", "P", "P", "P", "P", "P", "Ti", "Ti", "Ti", "Ti", "Ti", "Ti", "P", "P", "P", "P", "P", "P", "Ti", "Ti", "Ti", "Ti", "Ti", "Ti", "P", "P", "P", "P", "P", "P", "Ti", "Ti", "Ti", "Ti", "Ti", "Ti"], "cartesian_positions_angstrom": [[-4.691, 2.412, -15.095], [-3.131, 5.52, -15.08], [-1.065, 2.391, -15.018], [0.485, 5.513, -15.008], [-5.174, 8.597, -14.989], [-6.747, 5.518, -14.971], [-2.968, 3.431, -13.75], [-1.372, 6.509, -13.757], [-6.398, 3.43, -13.731], [-4.956, 6.497, -13.71], [-0.807, 0.305, -13.662], [0.556, 3.486, -13.651], [-1.337, 4.52, -12.382], [-4.647, 4.511, -12.375], [-3.212, 7.749, -11.989], [-2.955, 1.561, -11.977], [-6.591, 7.67, -11.932], [0.418, 1.686, -11.878], [-4.617, 1.549, -10.457], [-4.79, 7.709, -10.424], [-1.368, 1.552, -10.411], [-5.047, 4.61, -10.251], [-1.092, 4.615, -10.238], [1.258, 4.602, -10.191], [-7.398, 4.623, -10.195], [-1.532, 6.195, -9.319], [-4.657, 6.187, -9.302], [-4.633, 3.045, -9.291], [-1.506, 3.057, -9.273], [1.579, 6.211, -9.258], [-7.718, 3.032, -9.244], [-7.695, 6.152, -9.146], [-3.086, 6.161, -8.236], [-3.075, 3.084, -8.221], [0.01, 6.218, -8.181], [-6.163, 3.02, -8.163], [-9.231, 3.084, -8.149], [-6.155, 6.183, -8.123], [0.0, 3.054, -8.117], [-3.08, 4.625, -7.131], [-0.005, 4.646, -7.097], [-6.15, 4.597, -7.09], [-3.078, 1.569, -7.084], [-3.08, 7.664, -7.08], [-6.156, 7.711, -7.049], [0.002, 1.528, -7.043], [-1.546, 4.632, -6.008], [-4.61, 4.609, -6.005], [-1.538, 7.695, -5.992], [1.531, 4.628, -5.983], [-7.687, 4.612, -5.979], [-1.544, 1.545, -5.979], [-4.613, 7.691, -5.978], [-1.541, 3.091, -4.908], [-1.54, 6.159, -4.905], [-7.696, 6.159, -4.903], [1.533, 6.162, -4.896], [-4.616, 3.078, -4.906], [-4.617, 6.147, -4.905], [-7.689, 3.075, -4.896], [0.0, 0.0, -3.81], [0.0, 3.079, -3.81], [-6.157, 3.079, -3.81], [-6.157, 6.157, -3.81], [0.0, 6.157, -3.81], [-3.079, 3.079, -3.81], [-3.079, 6.157, -3.81], [0.0, 1.539, -2.721], [0.0, 4.618, -2.721], [-6.157, 4.618, -2.721], [-6.157, 7.696, -2.721], [-3.079, 1.539, -2.721], [-3.079, 4.618, -2.721], [-3.079, 7.696, -2.721], [-4.618, 7.696, -1.633], [-7.696, 4.618, -1.633], [-4.618, 1.539, -1.633], [-4.618, 4.618, -1.633], [1.539, 4.618, -1.633], [-1.539, 1.539, -1.633], [-1.539, 4.618, -1.633], [-7.696, 3.079, -0.544], [-7.696, 6.157, -0.544], [-4.618, 3.079, -0.544], [-4.618, 6.157, -0.544], [1.539, 6.157, -0.544], [-1.539, 3.079, -0.544], [-1.539, 6.157, -0.544], [-3.079, 6.157, 0.544], [-6.157, 3.079, 0.544], [0.0, 6.157, 0.544], [-3.079, 3.079, 0.544], [-6.157, 6.157, 0.544], [0.0, 0.0, 0.544], [0.0, 3.079, 0.544], [-3.079, 7.696, 1.633], [-6.157, 4.618, 1.633], [-3.079, 1.539, 1.633], [-3.079, 4.618, 1.633], [-6.157, 7.696, 1.633], [0.0, 1.539, 1.633], [0.0, 4.618, 1.633], [-1.539, 4.618, 2.721], [-4.618, 1.539, 2.721], [1.539, 4.618, 2.721], [-1.539, 1.539, 2.721], [-4.618, 4.618, 2.721], [-4.618, 7.696, 2.721], [-7.696, 4.618, 2.721], [-1.539, 6.157, 3.81], [-4.618, 3.079, 3.81], [1.539, 6.157, 3.81], [-1.539, 3.079, 3.81], [-4.618, 6.157, 3.81], [-7.696, 3.079, 3.81], [1.539, 3.079, 3.81], [0.001, 3.083, 4.903], [0.001, 6.159, 4.907], [-6.158, 6.162, 4.904], [-0.0, -0.001, 4.902], [-3.078, 3.077, 4.9], [-3.078, 6.16, 4.906], [-6.158, 3.075, 4.897], [-3.071, 4.614, 5.981], [-6.158, 4.612, 5.973], [0.007, 4.62, 5.992], [-3.082, 1.543, 5.99], [-0.001, 1.539, 5.982], [-3.084, 7.703, 5.992], [-6.158, 7.704, 5.995], [-4.615, 4.609, 7.055], [-1.532, 4.62, 7.082], [-4.627, 1.546, 7.086], [-7.694, 4.616, 7.062], [-1.541, 1.547, 7.078], [1.544, 4.628, 7.097], [-4.622, 7.702, 7.093], [-1.558, 6.16, 8.153], [-1.513, 3.082, 8.163], [-4.622, 6.147, 8.138], [-7.671, 6.152, 8.151], [-4.617, 3.09, 8.164], [1.524, 6.17, 8.187], [-7.71, 3.089, 8.185], [-3.104, 6.042, 9.269], [-6.134, 5.992, 9.261], [0.044, 2.994, 9.274], [-3.055, 3.079, 9.27], [-0.048, 6.26, 9.301], [-6.151, 3.181, 9.293], [-0.023, 0.172, 9.305], [-4.397, 7.754, 11.271], [1.219, 4.655, 11.289], [-3.794, 1.631, 11.373], [-2.406, 4.687, 11.374], [-0.209, 1.626, 11.464], [-5.952, 4.702, 11.454], [-2.55, 6.763, 12.612], [1.067, 6.723, 12.616], [-6.154, 6.778, 12.66], [-0.517, 3.703, 12.664], [-7.668, 3.63, 12.656], [-4.107, 3.676, 12.663], [-0.706, 5.746, 14.006], [-4.301, 5.741, 14.004], [-2.256, 2.637, 14.006], [1.333, 2.656, 14.006], [2.873, 5.727, 14.027], [-5.839, 2.632, 14.02], [-6.041, 4.7, 15.535], [-4.508, 7.777, 15.539], [1.128, 4.702, 15.531], [-2.454, 4.702, 15.526], [-0.404, 1.628, 15.538], [-3.994, 1.626, 15.539], [1.349, 2.645, 17.08], [2.888, 5.718, 17.074], [-0.708, 5.72, 17.076], [-4.295, 5.721, 17.08], [-2.246, 2.646, 17.08], [-5.832, 2.64, 17.079], [-6.138, 6.752, 18.417], [-7.679, 3.674, 18.414], [1.043, 6.753, 18.412], [-2.548, 6.752, 18.418], [-0.495, 3.674, 18.417], [-4.086, 3.674, 18.418], [-5.931, 4.702, 19.756], [-4.391, 7.781, 19.756], [1.253, 4.703, 19.757], [-2.339, 4.702, 19.758], [-0.287, 1.622, 19.755], [-3.878, 1.624, 19.757], [-7.773, 5.726, 21.289], [-6.233, 8.806, 21.29], [-0.588, 5.726, 21.29], [-4.181, 5.726, 21.29], [-2.128, 2.646, 21.291], [-5.721, 2.648, 21.291], [-5.931, 4.704, 22.823], [-4.392, 7.784, 22.822], [1.251, 4.706, 22.823], [-2.339, 4.702, 22.822], [-0.29, 1.628, 22.823], [-3.877, 1.626, 22.822], [-6.14, 6.756, 24.163], [-7.68, 3.677, 24.164], [1.044, 6.756, 24.167], [-2.546, 6.755, 24.168], [-0.495, 3.677, 24.166], [-4.086, 3.675, 24.166], [1.346, 2.653, 25.505], [2.884, 5.733, 25.509], [-0.7, 5.725, 25.51], [-4.294, 5.725, 25.506], [-2.24, 2.648, 25.512], [-5.839, 2.652, 25.509], [-6.056, 4.717, 27.032], [-4.53, 7.787, 27.035], [1.152, 4.702, 27.05], [-2.448, 4.71, 27.044], [-0.387, 1.624, 27.046], [-3.991, 1.621, 27.04], [1.371, 2.646, 28.609], [2.893, 5.724, 28.615], [-0.683, 5.717, 28.59], [-4.317, 5.743, 28.581], [-2.235, 2.641, 28.58], [-5.879, 2.66, 28.573]]}}], "notes_on_the_results": {"notes": ["at electron barriers under 0.02 eV the Fermi level is inside r²SCAN's own conduction band, whose electrons may hold the barrier up", "the search could add or remove atoms at the chemical potentials given, as if from a reservoir, and the interface energy includes what that gained; had the two crystals been their only source, with pure elements left over, the same cells would give 2.64 J/m², or less if those elements reacted in turn"]}, "run_times": ["structure search with the learned potential PET-MAD, 3 runs (174 to 264 atoms): 797 to 1,132 s each on 16 vCPUs (AMD EPYC, Intel Xeon).", "r²SCAN relaxation in our DFT code, 3 runs (174 to 264 atoms): 122 to 264 s each on 16 vCPUs (Intel Xeon).", "r²SCAN single point in our DFT code (264 atoms): 1,503 s on 16 vCPUs (Intel Xeon).", "r²SCAN single point in our DFT code, 2 runs (174 to 229 atoms): 331 to 416 s each on 16 vCPUs (Intel Xeon)."]}